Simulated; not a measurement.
{"formula": "Cs2PdI2Br4", "space_group": "I4/mmm", "property": "band gap under pressure", "method": {"name": "r²SCAN+rVV10, from cells of slightly less and more volume with the shape and atoms relaxed, at 0 K", "program": "dft", "known_error": "In our tests of r²SCAN on nine mostly stiff crystals without moments, the gap's dE/d ln V was on average 1.0 eV from the measured one and its dE/dP 7 meV per GPa, though a soft crystal's error per GPa can be many times that."}, "notes": ["The slopes leave out spin–orbit coupling, which can change them.", "The remaining notes are on the crystal's structure and ground state.", "With spin–orbit coupling a gap in r²SCAN+rVV10 is usually too narrow, so it needn't be nearer the real one than the gap without."], "caution": "The crystal's structure or ground state is in some doubt; see the notes after the results.", "structure": {"cell": {"a": 8.414, "c": 8.889}, "sites": [["Cs", "4d", 0, 0.5, 0.25], ["Pd", "2a", 0, 0, 0], ["I", "4e", 0, 0, 0.3382], ["Br", "8h", 0.2066, 0.2066, 0]], "relaxed_in": "r²SCAN+rVV10", "starting_structure": "a measured one from the Crystallography Open Database"}, "values": {"gap_slope_with_pressure_meV_per_GPa": -175, "gap_slope_with_log_volume_eV": 3.22, "least_direct_gap_slope_with_log_volume_eV": 2.24, "hydrostatic_bulk_modulus_GPa": 18.4}, "ground_state": {"method": "r²SCAN+rVV10", "program": "dft", "energy_above_hull_meV_per_atom": 0, "band_gap_eV": 0.64, "band_gap_with_spin_orbit_eV": 0.43, "magnetic_order": "none"}, "notes_on_the_results": {"notes": ["With 2% less and more volume (steps of 0.02 in ln V), and the shape and atoms relaxed, the pressure changes by +0.39 and −0.35 GPa, which is a bulk modulus of 18.4 GPa. Each 1% of volume changes a by 0.36% and c by 0.28%.", "The r²SCAN+rVV10 gap changes by −66 meV when squeezed and by +63 meV when stretched, so dE/d ln V is 3.22 eV and dE/dP is −174.7 meV per GPa.", "The least direct gap changes by −45 meV when squeezed and by +44 meV when stretched, so its dE/d ln V is 2.24 eV and its dE/dP is −121.7 meV per GPa.", "The remaining notes are on the crystal's structure and ground state.", "In our tests on compounds of Rh, Ir, Pd, Pt or Au with oxygen or a halogen, so narrow a gap in r²SCAN+rVV10 was typically 45 to 65% narrower than HSE06's, which may itself be too wide."]}, "run_times": {"this_property": ["r²SCAN+rVV10 relaxation in a fixed cell, 5 runs (9 atoms, 5×5×5 k-mesh): from 8 s to 12 s (both of those: 1 step) on 16 vCPUs (AMD EPYC), summing to 54 s.", "r²SCAN+rVV10 single point with band energies, 3 runs (9 atoms, 72 k-points, bands at 14 k-points): 11 to 12 s each on 4 vCPUs (AMD EPYC), summing to 35 s.", "Together these used 17 vCPU-minutes."]}}